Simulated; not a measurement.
{"formula": "Pd12GeBi3", "space_group": "P4/mmm", "property": "Bader charges", "method": {"name": "r²SCAN, with Bader's analysis of the density", "program": "our DFT code", "known_error": "In our tests on over 100 crystals, our DFT code's and VASP's mean charges of an element differed by 0.01 e in the median, and by about 0.3 e at most, in perchlorates, where our DFT code's match a calculation with all the electrons."}, "notes": ["Sites are numbered by element in the order of the structure's list, and are given only where an element's atoms differ by 0.05 e or more.", "A Bader charge is not an oxidation state: in a salt it's usually smaller, and in an alloy it also counts how the atoms share the space.", "Our own script averages the atoms' charges, and gives any maximum of the density on a bond between two like atoms of a non-metal or metalloid to those atoms.", "Electrons between the atoms, as in an electride, count as an atom's unless the density has a maximum there.", "The values leave out spin–orbit coupling."], "structure": {"cell": {"a": 4.068, "c": 16.098}, "sites": [["Pd", "1a", 0, 0, 0], ["Pd", "1b", 0, 0, 0.5], ["Pd", "2g", 0, 0, 0.2423], ["Pd", "4i", 0, 0.5, 0.112], ["Pd", "4i", 0, 0.5, 0.3715], ["Ge", "1c", 0.5, 0.5, 0], ["Bi", "1d", 0.5, 0.5, 0.5], ["Bi", "2h", 0.5, 0.5, 0.242]], "relaxed_in": "r²SCAN", "starting_structure": "a calculated one from the Alexandria database"}, "values": {"mean_charges_e": {"Pd": -0.2, "Ge": 0.47, "Bi": 0.65}, "charges_of_unlike_sites_e": {"Pd1": -0.12, "Pd2": -0.22, "Pd3": -0.23, "Pd4": -0.19, "Pd5": -0.22}, "mean_basin_volumes_Å3": {"Pd": 16.3, "Ge": 13.8, "Bi": 18.9}}, "ground_state": {"method": "r²SCAN", "program": "our DFT code", "energy_above_hull_meV_per_atom": 48, "magnetic_order": "none"}, "run_times": {"this_property": ["Our DFT code, r²SCAN single point with Bader charges (16 atoms, 768 k-points): 22 s on 16 vCPUs (AMD EPYC)."]}}